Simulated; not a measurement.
{"material": "amorphous Ta₉₂Nb₈ oxide", "nominal_atomic_percent": {"Nb": 2.29, "O": 71.43, "Ta": 26.29}, "how_its_cells_were_made": "The learned potential PET-MAD-S 1.6 cooled 6 melts of about 98 atoms (starting temperature 4200 to 4500 K) at 93 to 98 K/ps, with its pressure corrected to DFT's, to 45% of their starting temperature, and then to 300 K in a few ps. VASP, in r²SCAN+rVV10 without spin, then relaxed each glass's atoms and volume at 0 K. Springs kept the hot anions from pairing. So fast a quench leaves more disorder than a real glass has, and the composition may really crystallise or unmix.", "cell": "Number 2 of 6. One cell's values scatter about the glass's.", "atoms_in_the_cell": {"Nb": 2, "O": 70, "Ta": 26}, "structure": {"method": "A learned potential's quench, last relaxed in r²SCAN+rVV10 by our DFT code.", "cubic_cell_side_angstrom": 11.121, "positions_angstrom": {"Nb": [[1.72, 4.23, 9.98], [9.82, 4.62, 8.07]], "O": [[1.07, 1.96, 5.7], [5.1, 4.45, 6.11], [0.04, 9.69, 3.73], [5.79, 3.99, 0.41], [5.61, 3.13, 8.06], [4.87, 1.78, 2.34], [5.52, 8.01, 2.5], [1.59, 2.38, 3.07], [9.55, 4.07, 2.46], [3.64, 0.95, 4.35], [10.73, 8.73, 1.07], [8.12, 3.99, 8.81], [6.61, 8.58, 9.54], [5.59, 6.2, 4.43], [2.88, 1.03, 0.31], [8.83, 6.64, 8.51], [10.32, 0.46, 7.71], [7.27, 9.55, 7.17], [10.97, 6.04, 1.19], [10.97, 4.48, 9.58], [10.92, 7.43, 9.61], [4.33, 9.88, 10.7], [10.03, 1.05, 2.67], [2.08, 6.03, 10.25], [7.58, 8.2, 4.3], [8.83, 7.57, 6.26], [1.22, 9.9, 10.2], [3.18, 6.43, 3.09], [7.45, 1.82, 2.41], [6.27, 10.55, 3.33], [5.55, 0.25, 5.81], [10.02, 7.22, 3.58], [2.08, 3.55, 0.51], [3.0, 6.85, 5.58], [4.39, 6.66, 0.46], [7.74, 0.02, 9.15], [2.15, 0.36, 7.56], [8.12, 7.54, 1.71], [6.25, 6.98, 6.86], [1.13, 11.07, 1.58], [1.4, 7.91, 7.8], [3.71, 2.09, 6.56], [10.87, 2.42, 0.66], [8.42, 5.49, 0.36], [8.98, 10.47, 5.54], [7.91, 4.78, 6.26], [6.1, 5.82, 9.54], [6.4, 2.56, 4.83], [10.82, 5.87, 7.08], [7.81, 1.69, 6.91], [7.98, 5.57, 3.63], [4.05, 7.83, 8.95], [10.42, 3.1, 7.32], [6.91, 9.93, 0.69], [1.93, 3.18, 8.26], [9.85, 10.98, 0.11], [5.01, 11.05, 8.51], [8.02, 2.8, 0.16], [8.82, 9.79, 2.9], [3.67, 9.4, 6.58], [9.67, 9.38, 8.45], [0.5, 1.3, 9.55], [3.71, 3.79, 3.68], [3.41, 9.64, 2.12], [3.74, 4.19, 9.57], [2.25, 8.13, 0.65], [3.54, 5.77, 7.82], [2.66, 4.22, 5.85], [10.97, 8.68, 6.06], [5.83, 1.07, 10.83]], "Ta": [[3.78, 7.72, 1.92], [2.63, 2.51, 4.73], [10.74, 10.73, 9.67], [3.85, 3.81, 7.54], [7.31, 6.5, 5.12], [9.62, 8.84, 4.7], [6.13, 2.24, 1.06], [2.75, 10.25, 0.42], [9.23, 2.46, 1.69], [3.1, 7.7, 7.23], [5.59, 1.0, 4.01], [7.41, 7.85, 8.0], [10.5, 10.35, 2.14], [9.24, 6.12, 2.26], [4.25, 6.17, 9.77], [7.32, 4.55, 10.44], [4.07, 0.09, 6.98], [3.89, 5.4, 4.67], [0.78, 1.65, 7.56], [6.79, 3.28, 6.54], [0.55, 7.4, 0.15], [10.53, 7.7, 7.64], [7.1, 9.05, 2.33], [6.21, 10.42, 10.05], [8.45, 11.05, 7.28], [1.43, 1.88, 1.31]]}}, "density": {"method": "The volume that VASP's r²SCAN+rVV10 gave after the learned potential's quench.", "known_error": "It was 4% from the measured density (root mean square) in 45 oxide glasses and dense films.", "g_per_cm3": 7.26}, "thermal_conductivity": {"method": "Calculated by the harmonic theory of Allen and Feldman, in r²SCAN+rVV10 without spin, by our plane-wave PAW DFT code. That relaxed the cell's atoms again at its volume, to 0.003 eV/Å, and found its force constants by perturbation theory, at 500 eV and Γ. They were interpolated to 4×4×4 wavevectors, with the long-ranged forces of the Born charges. A mode's diffusivity sums its couplings to the others by the heat flux, and we gave that sum's delta function a Gaussian's standard deviation of 1.1 meV, which is four spacings of the lower half of the modes. The modes have Bose–Einstein statistics, and the structure is frozen at every temperature. Anharmonicity, the long free paths of sound waves, any electrons' heat and a film's interfaces are left out.", "known_error": "It usually reads low, and it failed its check on films. For about 55 bulk oxide glasses at room temperature, it gave a median 0.8 of the measured value, and 0.65 to 1.1 for eight in ten. About a quarter of those were measured as diffusivities, which we multiplied by our own heat capacities. For 19 oxide and nitride films the median was 0.8 too, but that range was 0.5 to 1.6, and it predicted the changes between one laboratory's films no better than assuming none. In–Zn and In–Ga–Zn oxides read 0.45 to 0.75, and no oxide of Hf or Zr could be checked. Other temperatures are nearly unchecked, and the cold values can be much lower still, as Si₃N₄'s was at 100 K.", "cautions": ["Some of these results are doubtful; see the notes after them."], "at_300_k_w_per_m_k": 0.639, "along_x_y_and_z_at_300_k_w_per_m_k": [0.593, 0.642, 0.681], "by_temperature_w_per_m_k": {"100 K": 0.346, "150 K": 0.457, "200 K": 0.536, "250 K": 0.595, "300 K": 0.639, "400 K": 0.697, "500 K": 0.731, "600 K": 0.752}, "notes_on_the_results": {"cautions": ["In this cell, some interpolated modes away from Γ are imaginary, and are left out."]}}, "dielectric_response": {"method": "Perturbation theory in r²SCAN+rVV10 by our DFT code, on a shifted 2×2×2 mesh, with the ions' part from the harmonic modes at Γ. One soft mode can dominate that part in a cell.", "known_error": "These weren't themselves checked against measurements. In 356 oxide cells both constants were a median 2% above those of a method in VASP, whose static constant erred by about 25% against measured oxides. That one was 1.6 to 1.8 times too high for five of nine films with much La or Zr, and only 0.4 to 0.6 of the four highest measured constants, those of Nb₂O₅, SrTa₂O₆, LaLuO₃ and a bismuth borate.", "electronic_dielectric_constant": 4.28, "static_dielectric_constant": 26.6, "mean_born_charges_e": {"Nb": 5.76, "O": -2.47, "Ta": 6.22}}, "run_times": ["r²SCAN+rVV10 relaxation, perturbation theory with a field and Allen–Feldman sums in our DFT code (98 atoms): 539 s on 16 vCPUs (AMD EPYC)."]}